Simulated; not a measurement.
{"material": "amorphous Ge₀.₆Al₀.₄O₁.₁N₀.₄₇ on 4H-SiC", "family": "amorphous insulators on GaN and silicon carbide", "design": {"channel": "4H-SiC", "host": "Ge", "guest": "Al", "share": 0.4, "nitrogen": 0.3}, "what": "one cell of amorphous Ge₀.₆Al₀.₄O₁.₁N₀.₄₇", "formula": "Al19Ge29N23O52", "method": "Quenched from the melt with the learned potential PET-MAD, which also gave the vibrations, and relaxed with its cell in r²SCAN (our DFT code). The gap with vibrations is from one snapshot, so its difference from the gap at rest is noisy. A gap is at Γ. It passes over one filled level for every 20 anions, and up to as many empty ones that are spread over fewer than ten atoms. The optical permittivity is from r²SCAN in VASP.", "check_against_measurements": {"summary": "Barriers for holes were compared with 18 photoemission values from three groups, mostly of simple oxides on GaN. A change of insulator within one group's values was 0.63 eV off, against 1.03 eV for predicting no change, but among the metal oxides alone it was hardly better than predicting no change. Barriers for electrons failed the same check (1.6 eV off, no better than no change), and oxynitrides, the interface's own dipole and the other properties are unchecked.", "properties": {"barrier for holes": {"bar": "missed, with an error in a change of 0.63 eV, where 0.5 was allowed and predicting no change gives 1.03", "least_change_taken_as_resolved": "0.65 eV"}}, "failed": {"barrier for electrons": "an error in a change of 1.63 eV, against a bar of 0.50 and 1.60 for predicting no change"}}, "known_limit": "Against 12 measured cases on GaN and SiC, ten of this method's conduction edges were within about 0.8 eV, as often high as low. MgO's was about 3 eV too low, and that of an oxide of Al and Ti 1.5 eV too high. So a change in the barrier for electrons between insulators was no better than predicting none.", "caveats": ["By our own rule, a cell is partly crystallised if its cations' strongest Bragg peak is over half a perfect crystal's. Glassy ones have 0.15 to 0.4 of it, and some lie between.", "The hybrid's gaps of these glasses can miss those of real films by about 2 eV either way. Silica's is 9.9 eV against a measured 8.9 (Afanas'ev and Stesmans, 2000), and MgO's barriers on GaN are 2.3 eV for holes and 0.1 for electrons, against a measured 1.2 and 2.8 (Supardan and colleagues, 2019)."], "quench_ps": 14.7, "partly_crystallised": false, "density_g_cm3": 3.551, "optical_permittivity_zz": 3.06, "gap_ev": {"r2scan": 2.902, "hse06": 3.95, "dielectric_dependent_pbe0": 5.42, "dielectric_dependent_pbe0_with_vibrations": 5.263}, "cations": {"Al": {"anions_around": 4.158, "median_bond_angstrom": 1.81}, "Ge": {"anions_around": 4.0, "median_bond_angstrom": 1.813}}, "largest_force_left_ev_angstrom": 0.049, "structure_from_learned_potential": {"lattice_angstrom": [[12.176, 0.0, 0.0], [0.0, 12.176, 0.0], [0.0, 0.0, 12.176]], "sites_fractional": [["O", 0.467, 0.5045, 0.5513], ["O", 0.8392, 0.3981, 0.0984], ["N", 0.2177, 0.1188, 0.1823], ["O", 0.3818, 0.9087, 0.0153], ["Al", 0.9502, 0.1856, 0.873], ["N", 0.5964, 0.9928, 0.0015], ["Ge", 0.0822, 0.1553, 0.233], ["O", 0.1671, 0.5698, 0.5448], ["Al", 0.4663, 0.9918, 0.0908], ["O", 0.0996, 0.4615, 0.3507], ["O", 0.5448, 0.5035, 0.3342], ["O", 0.4307, 0.1294, 0.0955], ["Ge", 0.6823, 0.8793, 0.0288], ["N", 0.0382, 0.8255, 0.9575], ["Al", 0.584, 0.2989, 0.7993], ["N", 0.8793, 0.8681, 0.7141], ["Al", 0.7169, 0.3892, 0.0105], ["Al", 0.5221, 0.4242, 0.4518], ["Al", 0.2499, 0.8684, 0.0272], ["Al", 0.0676, 0.6688, 0.4948], ["Ge", 0.3189, 0.4551, 0.2212], ["O", 0.0781, 0.1427, 0.3765], ["Ge", 0.4412, 0.8524, 0.3542], ["Ge", 0.7695, 0.4166, 0.4717], ["O", 0.2733, 0.5101, 0.9332], ["Al", 0.3424, 0.2688, 0.388], ["Ge", 0.4747, 0.9373, 0.6432], ["O", 0.3367, 0.1213, 0.3764], ["Al", 0.4441, 0.456, 0.6817], ["O", 0.0892, 0.2067, 0.8847], ["N", 0.3577, 0.3135, 0.2406], ["Ge", 0.6968, 0.642, 0.03], ["O", 0.7258, 0.0528, 0.8014], ["N", 0.2334, 0.0506, 0.5593], ["O", 0.2034, 0.4554, 0.1379], ["O", 0.9048, 0.6416, 0.6687], ["Ge", 0.6904, 0.5351, 0.8021], ["Al", 0.2093, 0.47, 0.4413], ["O", 0.3443, 0.9034, 0.6989], ["N", 0.6861, 0.6836, 0.76], ["O", 0.4276, 0.5436, 0.1661], ["O", 0.467, 0.285, 0.4594], ["Ge", 0.8956, 0.1844, 0.1236], ["Ge", 0.8014, 0.7424, 0.6761], ["N", 0.7966, 0.8614, 0.9321], ["O", 0.641, 0.3882, 0.1448], ["O", 0.0628, 0.4817, 0.7321], ["N", 0.8158, 0.4575, 0.7685], ["O", 0.6092, 0.7523, 0.9715], ["N", 0.5282, 0.7327, 0.3328], ["N", 0.3161, 0.5308, 0.3501], ["Al", 0.4119, 0.1718, 0.7362], ["Ge", 0.5654, 0.7567, 0.821], ["O", 0.7846, 0.2065, 0.2077], ["O", 0.1038, 0.6989, 0.3463], ["O", 0.1857, 0.9413, 0.358], ["O", 0.1805, 0.0024, 0.9629], ["O", 0.1892, 0.6663, 0.7778], ["N", 0.9436, 0.037, 0.8777], ["Ge", 0.216, 0.1558, 0.9113], ["N", 0.9726, 0.6357, 0.8903], ["Ge", 0.1094, 0.7055, 0.8945], ["Ge", 0.0139, 0.5673, 0.3139], ["Ge", 0.2009, 0.4082, 0.9991], ["O", 0.6757, 0.2656, 0.6849], ["Ge", 0.9414, 0.5432, 0.7707], ["O", 0.7748, 0.7085, 0.3204], ["Al", 0.1935, 0.7992, 0.299], ["O", 0.9804, 0.5474, 0.1799], ["O", 0.5235, 0.1466, 0.8288], ["N", 0.4488, 0.9223, 0.4877], ["O", 0.8596, 0.3499, 0.5592], ["N", 0.47, 0.095, 0.6128], ["N", 0.562, 0.899, 0.7637], ["O", 0.8734, 0.2179, 0.9901], ["Ge", 0.3734, 0.055, 0.4988], ["O", 0.3232, 0.7582, 0.348], ["Al", 0.5533, 0.2545, 0.5812], ["Ge", 0.9019, 0.7566, 0.9588], ["Ge", 0.8328, 0.9609, 0.8246], ["Ge", 0.1224, 0.0357, 0.4627], ["O", 0.6379, 0.6201, 0.1603], ["N", 0.2707, 0.2689, 0.9993], ["O", 0.3211, 0.5207, 0.7261], ["Al", 0.9852, 0.4211, 0.1104], ["Ge", 0.4277, 0.623, 0.329], ["O", 0.5722, 0.4619, 0.7652], ["Al", 0.7638, 0.3474, 0.2163], ["O", 0.0583, 0.4157, 0.9876], ["N", 0.9435, 0.602, 0.4405], ["Al", 0.1823, 0.5471, 0.6882], ["O", 0.0703, 0.7832, 0.5737], ["O", 0.0054, 0.9904, 0.5314], ["O", 0.7264, 0.5502, 0.5027], ["Al", 0.6566, 0.7363, 0.2532], ["Ge", 0.0622, 0.9565, 0.8868], ["O", 0.6423, 0.3493, 0.4935], ["Al", 0.3191, 0.617, 0.849], ["O", 0.9007, 0.2337, 0.7511], ["N", 0.4615, 0.3055, 0.6989], ["Ge", 0.0112, 0.8927, 0.641], ["O", 0.2108, 0.8702, 0.1708], ["O", 0.2497, 0.3385, 0.4678], ["Ge", 0.3273, 0.2178, 0.1307], ["O", 0.825, 0.6971, 0.0676], ["Ge", 0.8125, 0.3238, 0.6941], ["O", 0.9801, 0.074, 0.1668], ["O", 0.6673, 0.85, 0.1664], ["O", 0.4474, 0.6798, 0.8288], ["Ge", 0.5953, 0.0249, 0.8566], ["N", 0.1121, 0.9348, 0.7455], ["N", 0.6898, 0.5254, 0.9509], ["Ge", 0.2373, 0.002, 0.7032], ["Al", 0.5632, 0.4974, 0.1917], ["O", 0.2371, 0.7336, 0.9632], ["O", 0.8015, 0.4111, 0.3344], ["O", 0.7723, 0.7663, 0.538], ["Ge", 0.8073, 0.6581, 0.4473], ["O", 0.0121, 0.2783, 0.1777], ["N", 0.2852, 0.116, 0.788], ["N", 0.4207, 0.9524, 0.2435], ["O", 0.6601, 0.305, 0.9164], ["Ge", 0.2798, 0.0003, 0.248]]}, "structure_after_r2scan": {"lattice_angstrom": [[12.178, -0.007, 0.174], [-0.007, 12.064, 0.186], [0.174, 0.186, 12.014]], "sites_fractional": [["O", 0.4725, 0.514, 0.5202], ["O", 0.8421, 0.3923, 0.0895], ["N", 0.2198, 0.1148, 0.1765], ["O", 0.3808, 0.9184, 0.023], ["Al", 0.9482, 0.1813, 0.8851], ["N", 0.5971, 0.9977, 0.0047], ["Ge", 0.0875, 0.1572, 0.2349], ["O", 0.1599, 0.5731, 0.54], ["Al", 0.4683, 0.9951, 0.0999], ["O", 0.0959, 0.4561, 0.3506], ["O", 0.5387, 0.4928, 0.3212], ["O", 0.4402, 0.136, 0.105], ["Ge", 0.6794, 0.8806, 0.0318], ["N", 0.0364, 0.8192, 0.9658], ["Al", 0.5823, 0.3038, 0.7943], ["N", 0.879, 0.8705, 0.7103], ["Al", 0.7172, 0.3867, 0.0073], ["Al", 0.5414, 0.4101, 0.4406], ["Al", 0.2528, 0.8649, 0.0288], ["Al", 0.0506, 0.6655, 0.4979], ["Ge", 0.319, 0.4629, 0.2108], ["O", 0.0903, 0.1605, 0.3809], ["Ge", 0.4298, 0.845, 0.3687], ["Ge", 0.7819, 0.4143, 0.47], ["O", 0.2758, 0.5071, 0.9141], ["Al", 0.3418, 0.2746, 0.3932], ["Ge", 0.4813, 0.9428, 0.6462], ["O", 0.3397, 0.1285, 0.379], ["Al", 0.4483, 0.4642, 0.6669], ["O", 0.0835, 0.2, 0.9168], ["N", 0.3443, 0.3175, 0.2445], ["Ge", 0.6891, 0.6424, 0.0283], ["O", 0.7294, 0.0595, 0.8023], ["N", 0.2405, 0.046, 0.5604], ["O", 0.2004, 0.464, 0.1319], ["O", 0.9141, 0.6449, 0.6617], ["Ge", 0.6899, 0.5382, 0.7988], ["Al", 0.2055, 0.4742, 0.4361], ["O", 0.3527, 0.9082, 0.7115], ["N", 0.6911, 0.6885, 0.7594], ["O", 0.4268, 0.5081, 0.1205], ["O", 0.4727, 0.2832, 0.4569], ["Ge", 0.8948, 0.1764, 0.1386], ["Ge", 0.8073, 0.745, 0.6715], ["N", 0.7972, 0.8619, 0.9367], ["O", 0.6445, 0.3832, 0.1448], ["O", 0.066, 0.4804, 0.7312], ["N", 0.8159, 0.4617, 0.7654], ["O", 0.605, 0.7559, 0.9704], ["N", 0.5161, 0.7224, 0.3514], ["N", 0.311, 0.5435, 0.3381], ["Al", 0.4083, 0.1784, 0.7351], ["Ge", 0.5699, 0.7621, 0.8196], ["O", 0.787, 0.2063, 0.2274], ["O", 0.0921, 0.694, 0.3452], ["O", 0.1706, 0.9492, 0.3549], ["O", 0.181, 0.9941, 0.9637], ["O", 0.189, 0.6685, 0.7713], ["N", 0.9489, 0.0343, 0.8651], ["Ge", 0.215, 0.1548, 0.92], ["N", 0.9716, 0.6371, 0.8858], ["Ge", 0.1097, 0.7063, 0.892], ["Ge", 0.0102, 0.5629, 0.3115], ["Ge", 0.2044, 0.4103, 0.9953], ["O", 0.6792, 0.2652, 0.6846], ["Ge", 0.9444, 0.543, 0.7694], ["O", 0.7617, 0.7003, 0.3154], ["Al", 0.1865, 0.7985, 0.3152], ["O", 0.9785, 0.5448, 0.1761], ["O", 0.5204, 0.1524, 0.8278], ["N", 0.4611, 0.9268, 0.4921], ["O", 0.868, 0.3476, 0.5613], ["N", 0.4739, 0.1008, 0.6127], ["N", 0.57, 0.9063, 0.7643], ["O", 0.8612, 0.1923, 0.0029], ["Ge", 0.3808, 0.0571, 0.4972], ["O", 0.3034, 0.7749, 0.3907], ["Al", 0.5586, 0.2444, 0.5792], ["Ge", 0.9002, 0.7521, 0.9619], ["Ge", 0.8332, 0.9618, 0.8226], ["Ge", 0.1284, 0.0459, 0.4657], ["O", 0.6224, 0.6194, 0.1582], ["N", 0.2763, 0.2707, 0.9985], ["O", 0.3284, 0.5347, 0.7063], ["Al", 0.9871, 0.42, 0.1056], ["Ge", 0.4384, 0.5975, 0.3832], ["O", 0.5745, 0.4696, 0.749], ["Al", 0.7666, 0.3483, 0.2164], ["O", 0.0622, 0.4176, 0.9809], ["N", 0.9322, 0.5919, 0.4393], ["Al", 0.1849, 0.5495, 0.683], ["O", 0.0625, 0.7921, 0.5562], ["O", 0.0101, 0.0091, 0.5433], ["O", 0.7167, 0.5406, 0.502], ["Al", 0.6396, 0.7286, 0.2572], ["Ge", 0.0629, 0.9509, 0.89], ["O", 0.6554, 0.3352, 0.4854], ["Al", 0.3208, 0.6254, 0.8397], ["O", 0.9072, 0.2445, 0.7645], ["N", 0.4641, 0.3125, 0.6899], ["Ge", 0.0152, 0.8956, 0.641], ["O", 0.2121, 0.8601, 0.1766], ["O", 0.2598, 0.3508, 0.481], ["Ge", 0.3306, 0.2204, 0.1345], ["O", 0.8178, 0.689, 0.0697], ["Ge", 0.8146, 0.3243, 0.6991], ["O", 0.9816, 0.0693, 0.1876], ["O", 0.6541, 0.8471, 0.1704], ["O", 0.4522, 0.6837, 0.8202], ["Ge", 0.5966, 0.032, 0.8582], ["N", 0.1181, 0.9197, 0.7489], ["N", 0.6808, 0.5255, 0.9496], ["Ge", 0.2393, 0.9999, 0.7072], ["Al", 0.553, 0.4893, 0.1746], ["O", 0.2407, 0.7353, 0.9545], ["O", 0.8102, 0.4164, 0.3292], ["O", 0.7709, 0.7641, 0.533], ["Ge", 0.7985, 0.6534, 0.4436], ["O", 0.0123, 0.2765, 0.175], ["N", 0.2784, 0.1215, 0.7876], ["N", 0.4165, 0.9467, 0.2515], ["O", 0.6612, 0.3095, 0.9085], ["Ge", 0.2744, 0.99, 0.242]]}, "run_times": ["r²SCAN and HSE06 on the channel's crystal in our DFT code (8 atoms): 8 s on 16 vCPUs (Intel Xeon).", "melt, quench and vibrations of the glass with PET-MAD, 6 runs (123 atoms): 1,290 to 2,899 s each on 4 vCPUs (AMD EPYC, Intel Xeon).", "r²SCAN relaxation of the glass in our DFT code, 6 runs (123 atoms): 88 to 394 s each on 16 vCPUs (AMD EPYC, Intel Xeon).", "levels of the glass in our DFT code, once with HSE06 and twice with dielectric-dependent PBE0, 6 runs (123 atoms): 463 to 954 s each on 16 vCPUs (AMD EPYC, Intel Xeon).", "melt and quench of the insulator on the channel with PET-MAD, 10 runs (294 atoms): 777 to 1,402 s each on 16 vCPUs (AMD EPYC, Intel Xeon).", "r²SCAN relaxation of the stack in our DFT code, 10 runs (390 atoms): 213 to 458 s each on 16 vCPUs (AMD EPYC, Intel Xeon)."]}